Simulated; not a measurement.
{"formula": "Ba2IrN", "space_group": "I-42d", "property": "Mössbauer parameters", "of": {"nucleus": "193Ir"}, "method": {"name": "r²SCAN+rVV10", "program": "dft", "known_error": "These runs use's own PAW data, which differ from the ground state's."}, "notes": ["Spin–orbit coupling is left out, which can move the gradients at and beside Ir. In our tests it moved some heavy elements' by next to nothing, and Bi's in Bi₂Se₃ by over half."], "values": {"sites": {"Ir": {"isomer_shift_mm_per_s": 1.95, "quadrupole_splitting_mm_per_s": -8.75, "Vzz_1e21_V_per_m2": -56.7, "asymmetry": 0, "Vzz_axis": "along c (towards a neighbouring N)"}}}, "structure": {"cell": {"a": 11.274, "c": 3.782}, "sites": [["Ba", "8d", 0.4592, 0.25, 0.125], ["Ir", "4a", 0, 0, 0], ["N", "4b", 0, 0, 0.5]], "relaxed_in": "r²SCAN+rVV10", "starting_structure": "a calculated one from the Open Quantum Materials Database"}, "ground_state": {"method": "r²SCAN+rVV10", "program": "dft", "energy_above_hull_meV_per_atom": 29, "magnetic_order": "none"}, "notes_on_the_results": {"notes": ["The parameters are for atoms at rest. Velocities are for the γ ray of 73 keV. The splitting has the sign of eQVzz, for the ground level's tabulated quadrupole moment Q of +751 mb (Stone, IAEA, INDC(NDS)-0833, 2021).", "By Löwdin's projections in the DFT code, Ir's d orbitals hold 7.75 electrons, and dxy + dx²−y² − (dxz + dyz)/2 − dz² is +0.85, with z along the axis of Vzz. These counts move charge from anions to cations, so they compare only between sites with like neighbours, and to about 0.03 electron. A positive imbalance makes Vzz more positive, but uneven p orbitals, which aren't counted, often outweigh it.", "The isomer shift is against Ir metal, from the density at the nucleus by a straight line that is fitted to the measured shifts of 7 sites. So few sites make the known error itself unsure, and five of them are complex ions, which we calculated in salts of our own choice.", "The remaining notes are on the crystal's structure and ground state.", "The crystal lies 29 meV per atom above another structure of this formula, one from Alexandria in space group P4/mmm."]}, "run_times": {"this_property": ["r²SCAN+rVV10 single point with electric field gradients (8 atoms, 2,187 k-points): 97 s on 4 vCPUs (Intel Xeon).", "r²SCAN+rVV10 single point with electric field gradients on a coarser k-mesh as a check (8 atoms, 768 k-points): 68 s on 4 vCPUs (Intel Xeon).", "r²SCAN+rVV10 single point (8 atoms, 375 k-points): 31 s on 4 vCPUs (AMD EPYC).", "Together these used 13 vCPU-minutes."]}}